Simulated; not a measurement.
{"formula": "Ca4Ni", "space_group": "Pm-3m", "property": "orbital make-up of the electronic states", "method": {"name": "r²SCAN, with Löwdin's projections of the states", "program": "our DFT code", "known_error": "In our tests on 61 crystals, our DFT code and VASP agreed within 0.05 eV on a centre and 1 point on a share nine times in ten, but another choice of orbitals often changes a share by 10 to 60% of itself, and typically moves a centre by 0.1 eV, or by 0.3 for an early metal's d and 0.7 for a metal's p."}, "notes": ["Our DFT code projects the states on free atoms' orbitals, made orthogonal by Löwdin's method, and our own script averages over energy, so counts and shares are approximate.", "A shell's centre is the mean energy of the middle 80% of its filled states, over all its element's atoms, and its marks are the means around their 10% and 90% points. Its count includes its share of the bonds, so a formally empty shell has one too.", "Energies are from the Fermi level, and states are counted down to −12 eV. A shell may have gaps between its marks, so its centre is a mean and needn't be a level. Weight in a distant band can pull a mark far out, and the centre too.", "Densities of states are of both spins, and are converged to about 5%, except beside narrow peaks and in dips. Those at the Fermi level are averaged over about 0.1 eV, so beside a steep edge they take in its tail.", "The rest of the states lies in shells that aren't named, such as most elements' outer s, or in no orbital, as between the atoms. Most metals' empty p shells aren't projected on, so their neighbours' counts and shares take in part of that weight.", "The empty d shell of Ca is projected on for the shares, and not for the counts.", "The d shell of Ca is wide enough to take in part of the neighbours' states, so its weight at the Fermi level can be too high."], "values": {"filled_shells": {"Ni 3d": {"electrons_per_atom": 9.2, "centre_eV": -1.51, "lower_mark_eV": -1.6, "upper_mark_eV": -1.3}}, "states_at_the_fermi_level_per_eV_per_atom": 0.65, "mean_states_per_eV_per_atom_in_ranges_from_the_fermi_level": {"−1.5 to 0 eV": 0.94, "−0.3 to 0 eV": 0.68, "0 to 0.3 eV": 0.59, "0 to 1.5 eV": 1.13}, "shares_at_the_fermi_level_percent": {"Ca 3d": 63, "Ni 3d": 6, "the rest": 30}, "states_at_the_fermi_level_per_eV_per_atom_of_its_element": {"Ca 3d": 0.51, "Ni 3d": 0.21}}, "structure": {"cell": {"a": 5.576}, "sites": [["Ca", "1a", 0, 0, 0], ["Ca", "3c", 0, 0.5, 0.5], ["Ni", "1b", 0.5, 0.5, 0.5]], "relaxed_in": "r²SCAN", "starting_structure": "a calculated one from the Alexandria database"}, "ground_state": {"method": "r²SCAN", "program": "our DFT code", "energy_above_hull_meV_per_atom": 48, "magnetic_order": "none"}, "notes_on_the_results": {"notes": ["Within 1.5 eV of the Fermi level the density of states, per eV and atom and averaged over about 0.1 eV, is highest (6.67) at the lower end of that range. Within 1.5 eV of the Fermi level it is lowest (0.55) at −1.10 eV."]}, "run_times": {"this_property": ["Our DFT code, r²SCAN single point with density of states, 2 runs (5 atoms, 7×7×7 k-mesh, 12×12×12 k-mesh for the density of states): 15 to 16 s each on 4 vCPUs (AMD EPYC).", "Of these, the runs added for the analysis of the shells (methods run: r²SCAN) used 64 vCPU-seconds.", "Of these, the runs added for the analysis of the Fermi level (methods run: r²SCAN) used 60 vCPU-seconds.", "A calculation may also rest on runs that weren't added for it."]}}